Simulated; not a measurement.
{"material": "Two layers of MgCl₂, antiparallel", "series": ["One layer on MgCl₂, antiparallel, on a common lattice: the upper layer changes", "MgCl₂ on one layer, antiparallel, on a common lattice: the lower layer changes", "Bilayers of one compound, octahedral (T), in which one layer is the mirror image of the other: the compound changes"], "method": "Plane-wave PAW DFT in VASP, with static nuclei and a dipole correction, for a free-standing stack. It's relaxed in r²SCAN+rVV10 at 380 eV and 12×12 k-points, and again in each of rev-vdW-DF2, optB86b-vdW and LDA, on that method's own lattice. The lattice is the lone layer's. HSE06-D3(BJ) gives single points on the r²SCAN+rVV10 structures, at 350 eV and 9×9 k-points. Levels are generalised Kohn–Sham ones, on the mesh and the lines of symmetry, or for HSE06 on its mesh and at the main method's edges and valleys. Spin–orbit coupling is left out unless it's named, and starts with spin were tried in r²SCAN+rVV10. Each layer's type of structure is assumed, and it may never have been made in that form. The whole upper layer is shifted along the cell's long diagonal, and at each shift only its mean place in the plane is held. Each stacking keeps its symmetry, which in the hollows is threefold. Barriers and stresses are read from a Fourier series through those energies and slopes. Real bilayers switch by moving their walls, so the barrier gives no coercive field. The FFT grids are set by hand, so that compared runs share them, and VASP warns wherever one is under its accurate size.", "definitions": "In the eclipsed stacking the facing anions lie over each other, and the hollow ones are a third and two thirds of the cell's long diagonal from it. A stacking's letters are its planes' sites from the bottom, with capitals for the anions and a space between layers. Two layers are parallel if the sites run the same way from the first plane of each to its second. The binding energy is against the layers alone on the same lattice, per area of one interface, and a spacing is between the facing planes of atoms. The potential's step is the electrostatic potential in the vacuum above less that below, and so is positive where the dipole points up. An electron's vacuum level is that much higher below than above. The polarisation is the dipole per area, which is ε₀ times the step. The moved electrons are those that cross the middle of a gap as the layers are put together.", "known_errors": ["Against measurements, r²SCAN+rVV10's mean absolute error, as a share of their mean, is 16% for the steps of BN's and four dichalcogenides' parallel stacks of 2 to 6 layers (chiefly Wang et al., arXiv:2108.07659, and Cao et al., arXiv:2407.20303; 14 values, mostly too low; 18% in changes between like cases, with 13 of 16 the right way; mark met); 2.8% for a BN bilayer's steps up to 1.7 GPa (arXiv:2609.30491; 5 values, mostly too high; 13% in changes between like cases, with 10 of 10 the right way; mark met); 6% for the splittings at K between the layers of WSe₂ (2 values; 36% in changes between like cases, with 1 of 1 the right way; mark met); 7% for bilayers' shear modes (10 values, mostly too low; 29% in changes between like cases, with 4 of 4 the right way; mark met); 6% for their breathing modes (7 values, mostly too low; 48% in changes between like cases, with 5 of 5 the right way; mark met); 51% for a shear wall's width in WS₂ (Weston et al., arXiv:1911.12664, who don't define it; 1 value, too high; mark missed); 0.3% for hexagonal layers' lattice constants, against their bulk crystals' (11 values, mostly too high; 2.2% in changes between like cases, with 53 of 53 the right way; mark met); 1.6% for the distances between layers' middles, against their bulk crystals' (13 values, mostly too high; 3.4% in changes between like cases, with 67 of 67 the right way; mark met). The marks are our own, and were set beforehand.", "Barriers and binding energies weren't checked against measurements. In an early sample of these bilayers, the bridge's energy differs from the RPA's by 6% (40 cases, and 30% at worst) in r²SCAN+rVV10, and by 77% (40 cases, mostly above, and 124% at worst) in HSE06-D3(BJ). Neither the RPA nor HSE06-D3(BJ) has its own spacings, on which that energy depends steeply.", "The LDA has no long-range dispersion. Its binding energies in an early sample of bilayers differ from r²SCAN+rVV10's by 34% (144 cases, mostly below, and 50% at worst).", "In an early sample, Quantum ESPRESSO differs from VASP by 7% (47 cases, mostly below, and at worst −9.9 against +1.9 mV) in the step, and 11% (56 cases, mostly below, and 18% at worst) in the bridge's energy. Each such percentage is the sum of the differences' sizes over the sum of the values'. A later case can differ by more than the sample's worst.", "A Janus layer's own step differs between the codes through Quantum ESPRESSO's potentials, which were made for PBE. In one MoSSe layer its step is 11% under VASP's with PseudoDojo's and 5% over with SG15's, while harder potentials move VASP's by under 2%.", "Band edges and gaps weren't checked against measurements. These methods' gaps, HSE06's included, are usually under a free layer's quasiparticle gap."], "layers_from_the_bottom": [{"layer": "MgCl₂", "structure": "octahedral (T)", "r²SCAN+rVV10": {"own_lattice_constant_A": 3.613, "strain_percent": 0.0, "size_of_its_own_step_V": 0.0}}], "symmetry": "The two hollow stackings are each other's mirror images, with the same energy and opposite dipoles. So only the first is listed, and the bridge and the eclipsed stacking have no vertical dipole.", "lattice_constant_A": {"r²SCAN+rVV10": 3.613, "rev-vdW-DF2": 3.633, "optB86b-vdW": 3.626, "LDA": 3.56}, "binding_energy_in_the_lower_hollow_meV_per_A2": {"r²SCAN+rVV10": 10.94, "LDA": 6.59}, "stackings": {"first hollow": {"sites": "AbC AcB", "spacing_A": {"r²SCAN+rVV10": 3.127, "rev-vdW-DF2": 3.096, "optB86b-vdW": 3.088, "LDA": 2.973}, "potential's_step_mV": {"r²SCAN+rVV10": -10.0, "rev-vdW-DF2": -9.1, "optB86b-vdW": -8.9, "LDA": -10.4, "HSE06-D3(BJ)": -9.5}, "upward_force_left_on_the_upper_layer_eV_per_A_per_cell": {"HSE06-D3(BJ)": -0.028}, "electrons_moved_up_1e12_per_cm2": {"r²SCAN+rVV10": [0.15]}, "rise_of_the_mean_potential_at_the_atoms_between_the_layers_mV": {"r²SCAN+rVV10": -9.9, "rev-vdW-DF2": -9.0, "rev-vdW-DF2 with spin–orbit coupling": -9.0, "optB86b-vdW": -9.0, "LDA": -10.3, "HSE06": -9.6}, "shear_mode_of_rigid_layers_per_cm": {"r²SCAN+rVV10": 20.0, "rev-vdW-DF2": 19.6, "optB86b-vdW": 20.2, "LDA": 20.3}, "breathing_mode_of_rigid_layers_per_cm": {"r²SCAN+rVV10": 42.1, "rev-vdW-DF2": 42.8, "optB86b-vdW": 44.1, "LDA": 43.5}, "note_on_the_edges": "In r²SCAN+rVV10 and HSE06 the conduction edge is a shallow state at Γ, which may reach far into the vacuum and so depend on its width.", "gap_eV": {"r²SCAN+rVV10": 6.807, "rev-vdW-DF2": 5.757, "rev-vdW-DF2 with spin–orbit coupling": 5.742, "optB86b-vdW": 5.847, "LDA": 5.84, "HSE06": 7.348}, "valence_and_conduction_edges_against_the_vacuum_above_eV": {"r²SCAN+rVV10": [-8.573, -1.766], "rev-vdW-DF2": [-8.321, -2.563], "rev-vdW-DF2 with spin–orbit coupling": [-8.304, -2.563], "optB86b-vdW": [-8.294, -2.448], "LDA": [-8.282, -2.442], "HSE06": [-9.145, -1.797]}, "their_places": {"r²SCAN+rVV10": ["0.21 of the way from Γ to K, with 49% and 51% on the layers from the bottom", "Γ, with 51% and 49% on the layers from the bottom"], "rev-vdW-DF2 with spin–orbit coupling": ["0.21 of the way from Γ to K, with 49% and 51% on the layers from the bottom", "Γ, with 51% and 49% on the layers from the bottom"], "HSE06": ["0.21 of the way from Γ to K, with 49% and 51% on the layers from the bottom", "Γ, with 51% and 49% on the layers from the bottom"]}}, "bridge": {"sites": "midway between the hollows", "energy_over_the_first_hollow_meV_per_cell": {"r²SCAN+rVV10": 9.72, "LDA": 8.83, "HSE06-D3(BJ)": 10.43}, "spacing_A": {"r²SCAN+rVV10": 3.215, "LDA": 3.082}, "upward_force_left_on_the_upper_layer_eV_per_A_per_cell": {"HSE06-D3(BJ)": -0.025}}, "eclipsed": {"sites": "AbC CbA", "energy_over_the_first_hollow_meV_per_cell": {"r²SCAN+rVV10": 45.5, "rev-vdW-DF2": 44.67, "optB86b-vdW": 49.2, "LDA": 35.53, "HSE06-D3(BJ)": 52.72}, "spacing_A": {"r²SCAN+rVV10": 3.672, "rev-vdW-DF2": 3.618, "optB86b-vdW": 3.6, "LDA": 3.547}, "upward_force_left_on_the_upper_layer_eV_per_A_per_cell": {"HSE06-D3(BJ)": -0.03}}}, "sliding_between_the_hollows": {"change_in_the_step_from_the_first_to_the_second_mV": {"r²SCAN+rVV10": 19.9, "rev-vdW-DF2": 18.3, "optB86b-vdW": 17.9, "LDA": 20.9, "HSE06-D3(BJ)": 19.1}, "half_the_change_in_polarisation_pC_per_m": {"r²SCAN+rVV10": 0.088, "rev-vdW-DF2": 0.081, "optB86b-vdW": 0.079, "LDA": 0.093, "HSE06-D3(BJ)": 0.084}, "methods_agree_on_that_change's_sign": "yes", "barrier_from_the_lower_hollow_meV_per_cell": {"r²SCAN+rVV10": 9.72, "LDA": 8.83}, "barrier_from_the_lower_hollow_meV_per_A2": {"r²SCAN+rVV10": 0.86, "LDA": 0.804}, "largest_shear_stress_out_of_the_lower_hollow_MPa": {"r²SCAN+rVV10": 209.0, "rev-vdW-DF2": 197.0, "optB86b-vdW": 210.0, "LDA": 202.0}}, "lone_wall_between_opposite_domains": {"model": "These are worked out from each method's sliding curve and the layer's stiffness, by the continuum Frenkel–Kontorova model of two flat sheets that share the strain, and not from a cell with a wall in it. A shear wall runs along the slip, and a tensile one across it. The width is the slip over its steepest gradient.", "layer's_C11_and_C12_N_per_m": {"r²SCAN+rVV10": [45.1, 10.5], "rev-vdW-DF2": [41.2, 9.5], "optB86b-vdW": [41.9, 9.6], "LDA": [43.3, 10.0]}, "shear_wall's_energy_eV_per_nm": {"r²SCAN+rVV10": 0.424, "rev-vdW-DF2": 0.399, "optB86b-vdW": 0.414, "LDA": 0.403}, "shear_wall's_width_nm": {"r²SCAN+rVV10": 3.7, "rev-vdW-DF2": 3.65, "optB86b-vdW": 3.56, "LDA": 3.69}, "tensile_wall's_energy_eV_per_nm": {"r²SCAN+rVV10": 0.685, "rev-vdW-DF2": 0.644, "optB86b-vdW": 0.667, "LDA": 0.649}, "tensile_wall's_width_nm": {"r²SCAN+rVV10": 5.97, "rev-vdW-DF2": 5.89, "optB86b-vdW": 5.74, "LDA": 5.96}}, "r²SCAN+rVV10_along_the_long_diagonal": {"shift_from_the_eclipsed_stacking_A": [0.0, 1.043, 2.086, 2.607, 3.129], "energy_meV_per_cell": [45.5, 29.03, 0.0, 5.55, 9.72], "spacing_A": [3.672, 3.457, 3.127, 3.176, 3.215], "potential's_step_mV": [0.0, -2.1, -10.0, -8.1, 0.0]}, "r²SCAN+rVV10_structure_in_the_first_hollow": {"cell_A": [[3.1286, -1.8063, 0.0], [3.1286, 1.8063, 0.0], [0.0, 0.0, 23.0]], "fractional_positions": {"Cl": "0.0000 0.0000 0.3130; 0.6667 0.6667 0.4320; 0.0000 0.0000 0.5680; 0.3333 0.3333 0.6870", "Mg": "0.3333 0.3333 0.3725; 0.6667 0.6667 0.6275"}}, "run_times": ["r²SCAN+rVV10 relaxation in VASP, 7 runs (3 to 6 atoms): 42 to 268 s each on 8 vCPUs (AMD EPYC, Intel Xeon).", "r²SCAN+rVV10 relaxation in VASP, 4 runs (6 atoms): 145 to 230 s each on 16 vCPUs (AMD EPYC).", "r²SCAN+rVV10 single point and bands in VASP (6 atoms): 107 s on 16 vCPUs (Intel Xeon).", "r²SCAN+rVV10 single points in VASP (6 atoms): 308 s on 8 vCPUs (AMD EPYC).", "rev-vdW-DF2 relaxation in VASP, 9 runs (3 to 6 atoms): 30 to 165 s each on 8 vCPUs (AMD EPYC, Intel Xeon).", "rev-vdW-DF2 single point and bands in VASP (6 atoms): 76 s on 8 vCPUs (AMD EPYC).", "rev-vdW-DF2 single point and bands with spin–orbit coupling in VASP (6 atoms): 224 s on 16 vCPUs (AMD EPYC).", "rev-vdW-DF2 single points in VASP (6 atoms): 131 s on 8 vCPUs (AMD EPYC).", "optB86b-vdW relaxation in VASP, 9 runs (3 to 6 atoms): 18 to 148 s each on 8 vCPUs (AMD EPYC, Intel Xeon).", "optB86b-vdW single point and bands in VASP (6 atoms): 84 s on 8 vCPUs (AMD EPYC).", "optB86b-vdW single points in VASP (6 atoms): 115 s on 8 vCPUs (Intel Xeon).", "LDA relaxation in VASP, 9 runs (3 to 6 atoms): 17 to 142 s each on 8 vCPUs (AMD EPYC, Intel Xeon).", "LDA single point and bands in VASP (6 atoms): 36 s on 8 vCPUs (Intel Xeon).", "LDA single points in VASP (6 atoms): 116 s on 8 vCPUs (AMD EPYC).", "HSE06-D3(BJ) single point in VASP, 3 runs (6 atoms): 423 to 814 s each on 32 vCPUs (AMD EPYC).", "r²SCAN+rVV10 single points with spin in VASP (6 atoms): 335 s on 8 vCPUs (AMD EPYC).", "r²SCAN+rVV10 single points of the layers, together and alone, in VASP (6 atoms): 168 s on 8 vCPUs (AMD EPYC)."]}